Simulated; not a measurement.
{"formula": "TlNi3O6", "space_group": "C2/m", "property": "relaxed structure and formation energy", "method": {"name": "r²SCAN+U (U = 2.4 eV on Ni)", "program": "our DFT code", "known_error": "On oxides and halides with a U in our tests, it missed measured formation enthalpies by 0.03 eV per atom and volumes by 1% on average. Its competing phases and elements may have used any of our builds. Put on one zero, their energies agreed within 0.13 meV per atom in nine of ten, but about one magnetic run in fifty ended in another state."}, "notes": ["A learned potential took the relaxation's first steps, and DFT finished it. No distortion of lower symmetry was looked for, except any that an order of spins or orbitals brings, so the crystal may be unstable against one.", "The values with spin–orbit coupling rest on a further run, with no atom moved and the spins started along c. All the others leave it out. In our tests on six compounds, our DFT code and VASP differed by 0.01 eV per atom on average in the coupling's effect on the formation energy.", "The hull is built from a list of measured and predicted phases of these elements, in the same method. Most of those were relaxed by a learned potential and then loosely by DFT, which in a few left the potential's cell as it was.", "The energies of the metals with a U, and of O₂, F₂ and Cl₂, each have a shift that is fitted to measured formation enthalpies.", "A label such as Ni1 counts that element's sites, in the structure's order.", "The formation energy is relative to hcp Tl, Ni's fitted energy and O₂'s fitted energy.", "Our list of phases has no other structure of this formula, so none was compared.", "In our tests on oxides, the gap in r²SCAN with a U missed measured ones by 0.5 eV on average, and was about as often too wide as too narrow.", "r²SCAN+U can choose the wrong magnetic order, or give one to a crystal that really has none."], "caution": "Some of these results are doubtful; see the notes after them.", "values": {"formation_energy_eV_per_atom": -0.889, "energy_above_hull_meV_per_atom": 79, "band_gap_eV": 0.39, "gap_is_direct": false, "least_direct_gap_eV": 0.48, "density_g_per_cm3": 6.73, "volume_Å3_per_atom": 11.76, "magnetic_order": "ferromagnetic", "kind_of_order_is_decided_in_this_method": false, "net_moment_μB_per_formula_unit": 3.0, "formation_energy_with_spin_orbit_eV_per_atom": -0.878, "band_gap_with_spin_orbit_eV": 0.38, "dimensions_of_bonding": 3, "is_polar": false, "nearest_neighbours_Å": {"Ni–O": 1.86, "Tl–O": 2.15}, "neighbours": {"Tl": "6 O (2 at 2.15 and 4 at 2.39 Å)", "Ni1": "6 O (4 at 1.89 and 2 at 2.09 Å) [NiO₆ octahedron, uneven bonds, angles 83 to 97°]", "Ni2": "6 O (2 at 1.86, 2 at 1.96 and 2 at 2.03 Å) [NiO₆ octahedron, angles 80 to 99°]", "O1": "3 Ni (2 at 1.96 and 1 at 2.09 Å) and 1 Tl at 2.15 Å", "O2": "3 Ni (1 at 1.86, 1 at 1.89 and 1 at 2.03 Å) and 1 Tl at 2.39 Å"}, "shortest_distances_of_other_pairs_Å": {"Ni–Ni": 2.86, "Tl–Ni": 3.15}, "lowest_mixture_of_other_formulas": [{"formula": "Ni7O8", "space_group": "Fm-3m", "share_of_atoms": 0.643, "formation_energy_eV_per_atom": -1.166, "structure_is_from": "our own calculations"}, {"formula": "Tl2O3", "space_group": "Ia-3", "share_of_atoms": 0.25, "formation_energy_eV_per_atom": -0.872, "structure_is_from": "the Materials Project"}, {"formula": "O2", "share_of_atoms": 0.107}], "energy_above_that_mixture_meV_per_atom": 79}, "structure": {"cell": {"a": 4.965, "b": 8.728, "c": 5.62, "beta": 104.97}, "sites": [["Tl", "2a", 0, 0, 0], ["Ni", "2d", 0, 0.5, 0.5], ["Ni", "4h", 0, 0.1641, 0.5], ["O", "4i", 0.2072, 0, 0.708], ["O", "8j", 0.2298, 0.3429, 0.676]], "relaxed_in": "r²SCAN+U (U = 2.4 eV on Ni)", "before_relaxation": {"source": "a calculated one, made by putting other elements into a structure from the Materials Project or the Crystallography Open Database and relaxing it with the learned potential PET-OMat", "space_group": "C2/m", "cell": {"a": 5.03, "b": 8.795, "c": 5.678, "beta": 104.73}, "sites": [["Tl", "2a", 0, 0, 0], ["Ni", "2d", 0, 0.5, 0.5], ["Ni", "4h", 0, 0.1655, 0.5], ["O", "4i", 0.2083, 0, 0.7062], ["O", "8j", 0.2278, 0.3419, 0.6775]]}}, "notes_on_the_results": {"notes": ["Through its 6 O, Tl shares edges with 6 Ni, and corners with 6 Ni. Through its 6 O, each Ni shares edges with 2 Tl and 6 Ni, and corners with 2 Tl.", "The magnetic order is undecided, since the lowest states are too close to rank with confidence.", "The gap depends on the order: in r²SCAN+U and on the same k-points, another state, with opposed spins and no net moment, has a gap that is 0.20 eV wider.", "Occupations of the d shells' natural orbitals, out of 1 for each spin, with U = 2.4 eV on Ni: Ni1, majority 0.99 × 3, 0.97, 0.64 and minority 1.00 × 2, 0.99, 0.36, 0.22; Ni2, majority 0.99 × 3, 0.98, 0.62 and minority 1.00, 0.99 × 2, 0.36, 0.24.", "The electrons with a U may settle in several states, and this is the lowest that a search found in this cell.", "The band gap is indirect, from Γ to a point near k = (0.4, 0, −0.23). Both edges of the gap belong to the majority spin. The least direct gap within one spin lies at the zone-boundary point k = (0.5, 0.5, −0.5). Here k is in the reciprocal axes of the conventional cell.", "Spin–orbit coupling changes the gap by at most a third, and on average narrows the direct gaps by under a third of the least one, so the bands are taken not to be inverted by it."]}, "run_times": {"relaxation_and_ground_state": ["Our DFT code, r²SCAN+U single point, 13 runs (10 atoms): from 9 s (45 k-points, spin-polarised, light settings) to 30 s (180 k-points, spin-polarised, light settings) on 4 vCPUs (Intel Xeon), summing to 3.7 min.", "Our DFT code, r²SCAN+U single point, 14 runs (spin-polarised): from 4 s to 29 s (both of those: 20 atoms, 80 k-points, light settings) on 16 vCPUs, summing to 3.2 min.", "Our DFT code, r²SCAN+U search for the lowest filling of the orbitals, 3 runs (10 atoms, 3×3×3 k-mesh, spin-polarised, light settings): 15 to 30 s each on 4 vCPUs (Intel Xeon), summing to 61 s.", "Our DFT code, r²SCAN+U relaxation (10 atoms, 180 k-points, spin-polarised, 6 steps): 9 s on 16 vCPUs (AMD EPYC).", "Our DFT code, r²SCAN+U single point with band energies, 2 runs (10 atoms, 360 k-points, spin-polarised): 19 s (bands at 296 k-points) and 28 s (bands at 22 k-points) on 16 vCPUs.", "Our DFT code, r²SCAN+U single point with band energies (10 atoms, 100 k-points, bands at 18 k-points, spin-polarised): 23 s on 4 vCPUs (Intel Xeon).", "Our DFT code, r²SCAN+U+SOC single point with band energies, 2 runs (10 atoms, 100 k-points): 7 s (bands at 18 k-points) and 9 s (with a search for the band edges over many further k-points) on 16 vCPUs (AMD EPYC).", "Together these used 91 vCPU-minutes."]}}